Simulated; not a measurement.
{"formula": "In2GaI8", "space_group": "C2/m", "property": "magnetic ground state among collinear orders", "method": {"name": "r²SCAN+rVV10", "program": "dft", "known_error": "On insulators without a U in our tests, it told rightly whether a magnet has a net moment or is an antiferromagnet in 124 of 135, missed measured ordered moments by 0.4 μB on average, and gave an order to 9 of 22 that really have none. Its competing phases and elements may have used any of our builds. Put on one zero, their energies agreed within 0.13 meV per atom in nine of ten, but about one magnetic run in fifty ended in another state."}, "notes": ["The moments are spins alone, and a site's is that within a sphere whose radius is about 0.4 of its atom's shortest bond.", "A label such as I1 counts that element's sites, in the structure's order.", "The values with spin–orbit coupling rest on a further run, with no atom moved and the spins started along c. All the others leave it out."], "caution": "Some of these results are doubtful; see the notes after them.", "values": {"magnetic_order": "antiferromagnetic", "kind_of_order_is_decided_in_this_method": true, "net_moment_μB_per_formula_unit": 0.0, "site_moments_μB": {"Ga": [0.27, -0.27], "I1": [0.04, -0.04], "I3": [0.06, -0.06]}, "with_spin_orbit": {"sizes_of_spin_moments_μB": {"Ga": 0.26}}, "without_it_on_the_same_k_points": {"sizes_of_spin_moments_μB": {"Ga": 0.27}}, "list_of_orders": [{"order": "the ground state's order (spins opposed in all of the Ga–Ga pairs at 7.03 Å, none at 8.56 Å and all at 8.63 Å)", "energy_meV_per_magnetic_atom": -16.1}, {"order": "spins opposed in none of the Ga–Ga pairs at 7.03 Å, none at 8.56 Å and all at 8.63 Å", "energy_meV_per_magnetic_atom": -14.2}, {"order": "spins opposed in all of the Ga–Ga pairs at 7.03 Å, all at 8.56 Å and half at 8.63 Å", "energy_meV_per_magnetic_atom": -10.8}, {"order": "spins opposed in none of the Ga–Ga pairs at 7.03 Å, all at 8.56 Å and half at 8.63 Å", "energy_meV_per_magnetic_atom": -9.0}, {"order": "parallel spins", "energy_meV_per_magnetic_atom": 0}]}, "structure": {"cell": {"a": 14.93, "b": 8.585, "c": 7.023, "beta": 91.06}, "sites": [["In", "4i", 0.1745, 0, 0.608], ["Ga", "2a", 0, 0, 0], ["I", "4i", 0.1767, 0, 0.2181], ["I", "4i", 0.3459, 0, 0.7317], ["I", "8j", 0.0773, 0.245, 0.7572]], "relaxed_in": "r²SCAN+rVV10", "starting_structure": "a calculated one from the Alexandria database"}, "ground_state": {"method": "r²SCAN+rVV10", "program": "dft", "energy_above_hull_meV_per_atom": 86}, "notes_on_the_results": {"notes": ["By their coarse meshes of k-points, the list's energies can be several meV off.", "The crystal's relaxation moved far from the starting structure.", "Spins are opposed in all of the Ga–Ga pairs at 7.02 Å and in none at 8.58 Å. With its spins parallel, the net moment is 0.94 μB per formula unit, which counts the spin outside the spheres too.", "This is the lowest state found from 11 collinear starts. The list's distances and energies, per Ga, are from rougher runs with fewer k-points, on the structure relaxed from parallel spins. With the two compared states relaxed and with the full k-points, this state lies 19.0 meV per Ga below parallel spins. The list leaves out further states, from −1.5 up.", "The ground state's band edges weren't searched for again with spin–orbit coupling, so its gap with that may be too wide.", "In r²SCAN+rVV10, a gap as narrow as this crystal's is often half the real one, or less."]}}